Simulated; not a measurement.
{"formula": "Ag3ReCl8", "space_group": "C222", "property": "relaxed structure and formation energy", "method": {"name": "r²SCAN+rVV10", "program": "dft"}, "notes": ["The values with spin–orbit coupling rest on a further run, with no atom moved and the spins started along c. All the others leave it out.", "The hull is built from a list of measured and predicted phases of these elements, in the same method. Most of those were relaxed by a learned potential and then loosely by DFT, which in a few left the potential's cell as it was.", "In our tests the cohesive energies of 22 transition metals missed by 0.4 eV per atom on average, and a compound carries its elements' errors in proportion.", "The states at the Fermi level are averaged over about 0.1 eV.", "A label such as Ag1 counts that element's sites, in the structure's order.", "The formation energy is relative to fcc Ag, hcp Re and Cl₂ molecules.", "Our list of phases has no other structure of this formula, so none was compared.", "Without a U, r²SCAN+rVV10 can turn an insulating oxide or halide with moments into a metal.", "The magnetic orders were compared without spin–orbit coupling, which is strong on Re, and can change which is lowest.", "r²SCAN+rVV10 can give a metal moments that are too large, or that the real one lacks, and can choose the wrong order."], "caution": "Some of these results are doubtful; see the notes after them.", "structure": {"cell": {"a": 6.978, "b": 10.839, "c": 7.818}, "sites": [["Ag", "2a", 0, 0, 0], ["Ag", "4k", 0.25, 0.25, 0.7635], ["Re", "2d", 0, 0, 0.5], ["Cl", "4g", 0, 0.2286, 0], ["Cl", "4h", 0, 0.2187, 0.5], ["Cl", "8l", 0.2399, -0.0037, 0.7101]], "relaxed_in": "r²SCAN+rVV10", "before_relaxation": {"source": "a calculated one from the Alexandria database", "space_group": "C222", "cell": {"a": 7.126, "b": 11.576, "c": 8.068}, "sites": [["Ag", "2a", 0, 0, 0], ["Ag", "4k", 0.25, 0.25, 0.7666], ["Re", "2d", 0, 0, 0.5], ["Cl", "4g", 0, 0.2109, 0], ["Cl", "4h", 0, 0.2046, 0.5], ["Cl", "8l", 0.2327, 0.0044, 0.7053]]}}, "values": {"formation_energy_eV_per_atom": -0.754, "energy_above_hull_meV_per_atom": 22, "cohesive_energy_eV_per_atom": 3.09, "band_gap_eV": 0.0, "states_at_fermi_level_per_eV_per_atom": 0.36, "unenhanced_sommerfeld_coefficient_mJ_per_K2_per_mol_of_atoms": 0.86, "density_g_per_cm3": 4.46, "volume_Å3_per_atom": 24.64, "magnetic_order": "ferromagnetic", "kind_of_order_is_decided_in_this_method": false, "net_moment_μB_per_formula_unit": 2.33, "formation_energy_with_spin_orbit_eV_per_atom": -0.747, "band_gap_with_spin_orbit_eV": 0.0, "states_at_fermi_level_with_spin_orbit_per_eV_per_atom": 0.35, "dimensions_of_bonding": 3, "is_polar": false, "nearest_neighbours_Å": {"Re–Cl": 2.35, "Ag–Cl": 2.48}, "neighbours": {"Ag1": "6 Cl (2 at 2.48 and 4 at 2.82 Å, the nearest two 180° apart) [AgCl₆ octahedron, uneven bonds, angles 73 to 107°]", "Ag2": "6 Cl (2 at 2.55, 2 at 2.72 and 2 at 2.78 Å) [AgCl₆ octahedron, angles 75 to 102°]", "Re": "6 Cl (4 at 2.35 and 2 at 2.37 Å) [ReCl₆ octahedron]", "Cl1": "3 Ag (1 at 2.48 and 2 at 2.55 Å)", "Cl2": "1 Re at 2.37 Å and 2 Ag at 2.72 Å", "Cl3": "1 Re at 2.35 Å and 2 Ag at 2.78 and 2.82 Å"}, "shortest_distances_of_other_pairs_Å": {"Ag–Ag": 3.72, "Ag–Re": 3.82}, "lowest_mixture_of_other_formulas": [{"formula": "Ag2ReCl6", "space_group": "R-3", "share_of_atoms": 0.562, "formation_energy_eV_per_atom": -0.827, "structure_is_from": "the Materials Project"}, {"formula": "Ag3Cl4", "space_group": "P-1", "share_of_atoms": 0.292, "formation_energy_eV_per_atom": -0.66, "structure_is_by_analogy": true}, {"formula": "ReCl6", "space_group": "R-3", "share_of_atoms": 0.146, "formation_energy_eV_per_atom": -0.808, "structure_is_from": "the Materials Project"}], "energy_above_that_mixture_meV_per_atom": 22}, "notes_on_the_results": {"notes": ["DFT reaches this structure both by itself and after a learned potential has taken the relaxation's first steps. No distortion of lower symmetry was looked for, except any that an order of spins or orbitals brings, so the crystal may be unstable against one.", "Through its 6 Cl, Ag1 shares edges with 4 Ag and 2 Re. Through its 6 Cl, Ag2 shares edges with 2 Ag and 2 Re, and corners with 4 Ag (Ag–Cl–Ag 166 to 170°). Through its 6 Cl, Re shares edges with 6 Ag.", "The magnetic order is undecided, since the lowest states are too close to rank with confidence.", "Its Fermi level lies about 0.6 eV below a gap of about 0.5 eV, with 1 hole between them for every 12 atoms."], "on_the_method": {"known_error": "On compounds with a large volume per atom in our tests, it missed measured formation enthalpies by 0.06 eV per atom and volumes by 1.7% on average. Its competing phases and elements may have used any of our builds. Put on one zero, their energies agreed within 0.13 meV per atom in nine of ten, but about one magnetic run in fifty ended in another state."}}, "run_times": {"relaxation_and_ground_state": ["The learned potential PET-MAD, first guess at the structure, which DFT may not use (12 atoms): 13 s on 4 vCPUs (AMD EPYC).", "r²SCAN+rVV10 single point, 8 runs (12 atoms): from 7 s (60 k-points, light settings) to 12 s (72 k-points, spin-polarised, light settings) on 4 vCPUs (AMD EPYC), summing to 89 s.", "r²SCAN+rVV10 single point, 15 runs (spin-polarised): from 9 s (12 atoms, 108 k-points, light settings) to 63 s (24 atoms, 54 k-points, light settings) on 16 vCPUs, summing to 6.2 min.", "r²SCAN+rVV10 relaxation, 3 runs (12 atoms, spin-polarised): from 8 s (48 k-points, 2 steps) to 39 s (144 k-points, 8 steps) on 16 vCPUs (AMD EPYC), summing to 62 s.", "r²SCAN+rVV10 single point with band energies, 3 runs (12 atoms, 320 k-points, spin-polarised): from 18 s (bands at 8 k-points) to 41 s (bands at 140 k-points) on 16 vCPUs, summing to 79 s.", "r²SCAN+rVV10 single point with density of states (12 atoms, 84 k-points, 672-point k-mesh for the density of states, spin-polarised): 26 s on 16 vCPUs (AMD EPYC).", "r²SCAN+rVV10+SOC single point with density of states (12 atoms, 84 k-points, 672-point k-mesh for the density of states): 64 s on 16 vCPUs (AMD EPYC).", "Together these used 2.8 vCPU-hours."]}}